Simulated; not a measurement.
{"formula": "Rb2OsBr6", "space_group": "I4/mmm", "property": "relaxed structure and formation energy", "method": {"name": "r²SCAN+rVV10", "program": "dft"}, "notes": ["A learned potential took the relaxation's first steps, and DFT finished it. No distortion of lower symmetry was looked for, except any that an order of spins or orbitals brings, so the crystal may be unstable against one.", "The values with spin–orbit coupling rest on a further run, with no atom moved and the spins started along c. All the others leave it out.", "The hull is built from a list of measured and predicted phases of these elements, in the same method. Most of those were relaxed by a learned potential and then loosely by DFT, which in a few left the potential's cell as it was.", "In our tests the cohesive energies of 22 transition metals missed by 0.4 eV per atom on average, and a compound carries its elements' errors in proportion.", "A label such as Br1 counts that element's sites, in the structure's order.", "The formation energy is relative to bcc Rb, hcp Os and solid Br₂.", "Its gap is called direct or indirect in the zone of the magnetic cell, which is twice as large as the crystal's primitive cell and folds its bands.", "Its two gaps alone don't show whether spin–orbit coupling has inverted the bands.", "Without a U, the gap in r²SCAN+rVV10 of a compound with moments on an open d shell can be several times too narrow.", "With spin–orbit coupling a gap in r²SCAN+rVV10 is usually too narrow, unless the bands are inverted, so it needn't be nearer the real one than the gap without.", "The magnetic orders were compared without spin–orbit coupling, which is strong on Os, and can change which is lowest.", "r²SCAN+rVV10 can choose the wrong magnetic order, or give one to a crystal that really has none."], "caution": "Some of these results are doubtful; see the notes after them.", "values": {"formation_energy_eV_per_atom": -1.088, "energy_above_hull_meV_per_atom": 0, "cohesive_energy_eV_per_atom": 3.22, "band_gap_eV": 0.28, "gap_is_direct": false, "least_direct_gap_eV": 0.37, "density_g_per_cm3": 5.03, "volume_Å3_per_atom": 30.81, "magnetic_order": "antiferromagnetic", "kind_of_order_is_decided_in_this_method": true, "net_moment_μB_per_formula_unit": 0.0, "formation_energy_with_spin_orbit_eV_per_atom": -1.086, "band_gap_with_spin_orbit_eV": 0.09, "dimensions_of_bonding": 3, "is_polar": false, "nearest_neighbours_Å": {"Os–Br": 2.46, "Rb–Br": 3.62}, "neighbours": {"Rb": "12 Br (8 at 3.62 and 4 at 3.75 Å) [RbBr₁₂ cuboctahedron]", "Os": "6 Br (2 at 2.46 and 4 at 2.51 Å) [OsBr₆ octahedron]", "Br1": "1 Os at 2.46 Å and 4 Rb at 3.75 Å", "Br2": "1 Os at 2.51 Å and 4 Rb at 3.62 Å"}, "lowest_mixture_of_other_formulas": [{"formula": "RbOsBr6", "space_group": "R-3m", "share_of_atoms": 0.444, "formation_energy_eV_per_atom": -0.682, "structure_is_from": "OQMD"}, {"formula": "Rb3Os2Br9", "space_group": "P6_3/mmc", "share_of_atoms": 0.389, "formation_energy_eV_per_atom": -0.989, "structure_is_from": "the Materials Project"}, {"formula": "RbBr", "space_group": "Pm-3m", "share_of_atoms": 0.167, "formation_energy_eV_per_atom": -1.985, "structure_is_from": "the Materials Project"}], "energy_above_that_mixture_meV_per_atom": -70}, "structure": {"cell": {"a": 7.491, "c": 9.884}, "sites": [["Rb", "4d", 0, 0.5, 0.25], ["Os", "2a", 0, 0, 0], ["Br", "4e", 0, 0, 0.249], ["Br", "8h", 0.2368, 0.2368, 0]], "relaxed_in": "r²SCAN+rVV10", "before_relaxation": {"source": "a calculated one, made by putting other elements into a structure from the Materials Project or the Crystallography Open Database and relaxing it with the learned potential PET-OMat", "space_group": "Fm-3m", "cell": {"a": 10.702}, "sites": [["Rb", "8c", 0.25, 0.25, 0.25], ["Os", "4a", 0, 0, 0], ["Br", "24e", 0.2346, 0, 0]]}}, "notes_on_the_results": {"notes": ["The crystal's relaxation began in space group Fm-3m with 9 atoms in the primitive cell, and didn't keep that symmetry.", "The RbBr in the mixture lies 3 meV per atom below its usual form, which is in space group Fm-3m (COD 9009737).", "Another structure of this formula, one built by analogy with a form of K₂OsBr₆, in space group Fm-3m, lies 1 meV per atom above the crystal, which counts as a tie, and has nearly the same volume.", "By the formula's charges, its Os has four 5d electrons, and in an octahedron spin–orbit coupling usually leaves such an ion with no moment (J = 0). So the real crystal may well have no moments on Os, and no order of them. In our tests K₂OsBr₆ and Ba₂YIrO₆ kept their moments even with the coupling, though both are really non-magnetic (Warzanowski et al., doi:10.1103/PhysRevB.108.125120, 2023; and Hammerath et al., arXiv:1707.06027, 2017)."], "on_the_method": {"known_error": "On compounds with a large volume per atom in our tests, it missed measured formation enthalpies by 0.06 eV per atom and volumes by 1.7% on average. Its competing phases and elements may have used any of our builds. Put on one zero, their energies agreed within 0.13 meV per atom in nine of ten, but about one magnetic run in fifty ended in another state."}}, "run_times": {"relaxation_and_ground_state": ["The learned potential PET-MAD, first guess at the structure, which DFT may not use (9 atoms): 9 s on 4 vCPUs (Intel Xeon).", "r²SCAN+rVV10 single point, 2 runs (9 atoms, spin-polarised): 24 s (3×3×3 k-mesh) and 3.3 min (4×4×4 k-mesh, light settings) on 4 vCPUs (Intel Xeon).", "r²SCAN+rVV10 relaxation, 5 runs (spin-polarised): from 9 s (9 atoms, 5×5×5 k-mesh, 2 steps) to 1.9 min (36 atoms, 16 k-points, 7 steps) on 16 vCPUs (Intel Xeon), summing to 2.9 min.", "r²SCAN+rVV10 single point, 9 runs (9 atoms): from 11 s (5×5×5 k-mesh, light settings) to 23 s (256 k-points, spin-polarised, light settings) on 4 vCPUs (Intel Xeon), summing to 2.6 min.", "r²SCAN+rVV10 single point, 7 runs (spin-polarised): from 10 s (18 atoms, 64 k-points, light settings) to 89 s (36 atoms, 64 k-points) on 16 vCPUs (Intel Xeon), summing to 4.1 min.", "r²SCAN+rVV10 single point with band energies, 3 runs (18 atoms, spin-polarised): from 11 s (36 k-points, bands at 12 k-points) to 67 s (128 k-points, bands at 29 k-points) on 16 vCPUs (Intel Xeon), summing to 2.2 min.", "r²SCAN+rVV10+SOC single point with band energies, 2 runs (18 atoms, 36 k-points): 44 s (bands at 12 k-points) and 49 s (with a search for the band edges over many further k-points) on 16 vCPUs (Intel Xeon).", "Together these used 3.3 vCPU-hours."]}}